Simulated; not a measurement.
{"formula": "KBC4O8", "space_group": "Cmcm", "property": "band gap", "method": {"name": "HSE06, without phonons or spin–orbit coupling, but for the values that name the coupling", "program": "dft"}, "notes": ["HSE06's band edges were sought on its k-mesh, at points where the ground state's bands lie at or near their edges, and where its own levels pointed to a narrower gap. So a place that symmetry doesn't fix is usually taken from those bands, and is only rough.", "Coordinates of k are in the reciprocal axes of the conventional cell."], "values": {"band_gap_eV": 5.38, "gap_type": "direct", "valence_top_at": "near k = (0, 0, 0.33)", "conduction_bottom_at": "near k = (0, 0, 0.33)", "least_direct_gap_eV": 5.38, "band_gap_with_spin_orbit_eV": 5.38}, "structure": {"cell": {"a": 8.243, "b": 10.974, "c": 8.184}, "sites": [["K", "4c", 0, 0.0686, 0.25], ["B", "4c", 0, 0.5695, 0.25], ["C", "8f", 0, 0.2346, 0.6561], ["C", "8g", 0.0932, 0.373, 0.25], ["O", "8f", 0, 0.1458, 0.5697], ["O", "8f", 0, 0.3493, 0.6069], ["O", "8g", 0.1425, 0.4877, 0.25], ["O", "8g", 0.1773, 0.2834, 0.25]], "relaxed_in": "r²SCAN", "starting_structure": "a measured one from the Crystallography Open Database"}, "ground_state": {"method": "r²SCAN", "program": "dft", "energy_above_hull_meV_per_atom": 77, "band_gap_eV": 4.0, "magnetic_order": "none"}, "notes_on_the_results": {"notes": ["Spin–orbit coupling doesn't change the gap in r²SCAN on this structure, and so is taken not to change HSE06's."], "on_the_method": {"known_error": "In our tests on crystals other than halides to which it gave 4 to 6 eV, HSE06 missed 14 measured band gaps by 0.4 eV on average, nearly always too narrow, and 28 edges of absorption by as much, either way."}}, "run_times": {"this_property": ["HSE06 single point with band energies (28 atoms, 3×3×3 k-mesh, bands at 8 k-points): 29 s on 16 vCPUs (AMD EPYC).", "r²SCAN+SOC single point with band energies (28 atoms, 32 k-points, with a search for the band edges over many further k-points): 18 s on 16 vCPUs (AMD EPYC).", "Together these used 13 vCPU-minutes.", "Of these, the runs added for a study of the band edges with spin–orbit coupling (methods run: r²SCAN+SOC) used 4.8 vCPU-minutes.", "A calculation may also rest on runs that weren't added for it."]}}